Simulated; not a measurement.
{"formula": "CsRbMgPb", "space_group": "P2_1/m", "property": "refractive index and optical absorption", "method": {"name": "r²SCAN with spin–orbit coupling, by independent particles, with the shift that would give HSE06's gap without the coupling, and without excitons, local fields or phonons", "program": "dft", "known_error": "In our tests it missed 15 measured gaps of compounds of Tl, Pb or Bi by 0.4 eV on average, mostly too low, and eight refractive indices were 4% too high."}, "notes": ["Each transition is smeared by 0.1 eV, which limits how well an onset is placed.", "The remaining notes are on the crystal's structure and ground state.", "The ground state's two gaps alone don't show whether spin–orbit coupling has inverted the bands.", "Without spin–orbit coupling, the gap in r²SCAN of a compound of Pb, Bi or Po can be far wider than the real one, as it is in PbTe and Bi₂Te₃."], "values": {"refractive_index_at_long_wavelengths": 3.55, "electronic_permittivity": 12.6, "refractive_index_at_589_nm": 2.69, "refractive_index_at_589_nm_by_polarisation": {"at 52° from a": 2.89, "along b": 2.9, "at 37° from c": 2.37}, "birefringence_at_long_wavelengths": 0.706, "birefringence_at_589_nm": 0.529, "abbe_number": null, "onset_of_direct_absorption_at_1_per_μm_eV": 0.56, "onset_above_band_gap_eV": 0.36, "onset_of_direct_absorption_at_10_per_μm_eV": 1.19, "direct_absorption_at_589_nm_per_μm": 56, "efficiency_of_an_ideal_solar_cell_0.5_μm_thick_by_direct_absorption_percent": 1.4}, "structure": {"cell": {"a": 7.33, "b": 6.837, "c": 7.726, "beta": 105.79}, "sites": [["Cs", "2e", 0.4561, 0.25, 0.808], ["Rb", "2e", 0.8034, 0.25, 0.4794], ["Mg", "2a", 0, 0, 0], ["Pb", "2e", 0.2335, 0.25, 0.2603]], "relaxed_in": "r²SCAN", "starting_structure": "a calculated one from the Open Quantum Materials Database"}, "ground_state": {"method": "r²SCAN", "program": "dft", "energy_above_hull_meV_per_atom": 1, "magnetic_order": "none"}, "notes_on_the_results": {"notes": ["Every transition is moved up by 0.02 eV, which without the coupling would make the least direct gap 0.42 eV, as in HSE06. The coupling widens r²SCAN's least direct gap by 0.03 eV, to 0.43 eV, which the shift makes 0.45 eV. It narrows r²SCAN's band gap by 0.09 eV, and the same change turns the 0.30 eV in HSE06 into 0.20 eV.", "Some polarisation reaches 1 per μm at 0.47 eV, and at 0.62 eV all of them do, a spread of 0.15 eV. The first polarisation lies along b and the last at 51° from a, 90° apart.", "Up to 7 eV, the mean ε₂, smoothed by 0.1 eV, has a peak of 17 at 1.8 eV.", "Light of 589 nm lies above the direct gap, so the index there is the real part of a complex one, which we haven't tested and which can change fast with the wavelength. The mean index doesn't rise from 656 nm to 486, where it is 3.23 and 1.65, so it has no Abbe number.", "Sunlight (AM1.5G) offers 69.0 mA/cm² above the band gap of 0.20 eV, of which a film 500 nm thick on a mirror, with no reflection at its front, absorbs 64.5 by direct transitions. With only the radiative loss of a perfect absorber with that gap, a film's efficiency would be 1.4%.", "Without the coupling, by the same functional and shift, absorption would reach 1 per μm at 0.72 eV, which is 0.42 eV above its band gap of 0.30 eV; the spread between polarisations would be 0.21 eV; at 589 nm the absorption would be 69 per μm and the index 2.57; a film's efficiency would be 4.2%.", "The onsets share the error of HSE06's gap. In our tests on 27 semiconductors to which it gave under 1 eV, HSE06 missed the measured gap by 0.2 eV on average."]}, "run_times": {"this_property": ["r²SCAN single point, 2 runs (8 atoms): 8 s (24 k-points) and 19 s (120 k-points) on 4 vCPUs (Intel Xeon).", "HSE06 single point with band energies (8 atoms, 40 k-points, bands at 4 k-points): 27 s on 16 vCPUs (AMD EPYC).", "r²SCAN+SOC single point with band energies (8 atoms, 40 k-points, with a search for the band edges over many further k-points): 9 s on 16 vCPUs (AMD EPYC).", "r²SCAN+SOC ground state and band symmetries (8 atoms, 4×4×4 k-mesh): 53 s on 16 vCPUs (AMD EPYC).", "r²SCAN+SOC single point with independent-particle optics (8 atoms, 96 k-points, 768-point k-mesh for the optics, 208 bands): 3.6 min on 16 vCPUs (AMD EPYC).", "r²SCAN single point with independent-particle optics (8 atoms, 96 k-points, 768-point k-mesh for the optics, 104 bands): 31 s on 16 vCPUs (AMD EPYC).", "r²SCAN single point with independent-particle optics (8 atoms, 90 k-points, 104 bands, k·p interpolation between the k-points): 69 s on 4 vCPUs (AMD EPYC).", "Together these used 96 vCPU-minutes."]}}